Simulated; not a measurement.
{"formula": "KV(HPO3)2", "space_group": "Cmc2_1", "property": "vacancy", "of": {"defect": "K vacancy", "charge": 0}, "method": {"name": "r²SCAN+U (U = 1 eV on V) supercell, relaxed in a fixed cell", "program": "dft", "known_error": ""}, "notes": ["It is in a ferromagnetic supercell of 96 atoms that repeats every 10.6 Å.", "In the compound the chemical potential of K is at most its element's, and wherever it is lower, the vacancy costs less by as much.", "Only the neutral defect was calculated, though in a crystal with a gap a charged one may cost less.", "The remaining notes are on the crystal's structure and ground state.", "In our tests on oxides, the gap in r²SCAN with a U missed measured ones by 0.5 eV on average, and was about as often too wide as too narrow.", "r²SCAN+U can choose the wrong magnetic order, or give one to a crystal that really has none.", "With a U, an order of the d orbitals can distort a crystal far more than it really does."], "caution": "Some of these results are doubtful; see the notes after them.", "values": {"formation_energy_with_its_atom_put_in_its_element_eV": 4.0, "element_as": "bcc K (space group Im-3m)", "change_of_net_moment_muB": -1.0}, "structure": {"cell": {"a": 5.318, "b": 9.311, "c": 12.186}, "sites": [["K", "4a", 0, 0.1646, 0], ["V", "4a", 0, 0.1683, 0.2954], ["H", "4a", 0, 0.1674, 0.5506], ["H", "4a", 0, 0.4984, 0.7386], ["P", "4a", 0, 0.1661, 0.6649], ["P", "4a", 0, 0.4978, 0.8527], ["O", "4a", 0, 0.0089, 0.6975], ["O", "4a", 0, 0.3472, 0.394], ["O", "8b", 0.2358, 0.4175, 0.8924], ["O", "8b", 0.2383, 0.2463, 0.6983]], "relaxed_in": "r²SCAN+U (U = 1 eV on V)", "starting_structure": "a calculated one from the Materials Cloud three-dimensional crystals database, as copied in the data set Massive Atomic Diversity"}, "ground_state": {"method": "r²SCAN+U", "program": "dft", "energy_above_hull_meV_per_atom": 0, "magnetic_order": "ferromagnetic", "kind_of_order_is_decided_in_this_method": false}, "notes_on_the_results": {"notes": ["Those differ slightly, which adds to the error of any difference between the runs, and can by itself fail a check.", "Relaxing moves the nearest atoms: 9 O by 0.03 to 0.34 Å outwards; 3 H by 0.27 Å inwards.", "The crystal's gap in r²SCAN+U is 1.28 eV, and the vacancy leaves 1.0 holes in the valence band or near it. Further empty levels lie down to about 0.1 eV under the conduction band. Electrons or holes crowd the band of so small a cell, and an estimate of that, 0.03 eV, has been taken off the energy.", "If K's charge in the crystal is +1, as was assumed, its vacancy leaves one hole. A U can hold it on single atoms, so relaxations were started with it on chosen atoms, and with none chosen. In the lowest, no single atom with a U takes up much of it. Every start ended in that state. No start put a hole on an anion. Other placements may be lower.", "A learned potential (PET-OMat) gave DFT its first guess, and found no other low minimum by pushing the atoms around this vacancy.", "The remaining notes are on the crystal's structure and ground state.", "The crystal's relaxation began in space group P6_3mc with 24 atoms in the primitive cell, and didn't keep that symmetry.", "The magnetic order is undecided, since the lowest states are too close to rank with confidence.", "The gap depends on the order: in r²SCAN+U and on the same k-points, another state, with opposed spins and no net moment, has a gap that is 0.33 eV wider."]}, "run_times": {"this_property": ["The learned potential PET-OMat, relaxations of a supercell with a vacancy (95 atoms, 1 defect position): 3.2 min on 16 vCPUs (Intel Xeon).", "r²SCAN+U relaxation in a fixed cell, with its SCF unconverged (95 atoms, 6 k-points, spin-polarised, 6 steps): 20 min on 16 vCPUs (AMD EPYC).", "r²SCAN+U relaxation in a fixed cell (95 atoms, 6 k-points, spin-polarised, 13 steps): 63 min on 32 vCPUs (AMD EPYC).", "r²SCAN+U relaxation in a fixed cell, 3 runs (6 k-points, spin-polarised): from 83 s (96 atoms, 6 steps) to 3.8 min (95 atoms, 13 steps) on 16 vCPUs (AMD EPYC), summing to 7.9 min.", "r²SCAN+U single point (24 atoms, 24 k-points, spin-polarised): 15 s on 4 vCPUs (AMD EPYC).", "r²SCAN+U single point, 2 runs (spin-polarised): 15 s (24 atoms, 108 k-points) and 2.1 min (95 atoms, 3×3×3 k-mesh) on 16 vCPUs (AMD EPYC).", "Together these used 43 vCPU-hours.", "Its runs, timed or not, include those on the perfect crystal, but not any shared ones behind its element's energy."]}}